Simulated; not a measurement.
{"formula": "Li8LuO6", "space_group": "R-3", "property": "plasma frequency and Fermi velocity", "method": {"name": "r²SCAN", "program": "The DFT code and BoltzTraP2 26.3.1", "known_error": "In our tests on 28 metals, its plasma frequencies missed the measured ones by 13% in the median and were mostly too high, most of all in the magnets Fe and FeSn, at 1.7 and 2.6 times the measured."}, "notes": ["BoltzTraP2 interpolated the bands from 294 irreducible k-points. The sums over the Fermi surface are at 300 K, without spin–orbit coupling. The plasma frequency is Drude's, unscreened. All electrons are taken to have one mean free path λ, which isn't calculated. Correlations that make electrons heavier are left out.", "These are the figures of the magnetic order that is given, and can change much with that order.", "The remaining notes are on the crystal's structure and ground state.", "r²SCAN can give a metal moments that are too large, or that the real one lacks, and can choose the wrong order."], "caution": "The crystal's structure or ground state is in some doubt; see the notes after the results.", "structure": {"cell": {"a": 5.499, "c": 15.654}, "sites": [["Li", "6c", 0, 0, 0.3471], ["Li", "18f", 0.0178, 0.3692, 0.878], ["Lu", "3a", 0, 0, 0], ["O", "18f", 0.0094, 0.3552, 0.7504]], "relaxed_in": "r²SCAN", "starting_structure": "a calculated one from the Open Quantum Materials Database"}, "values": {"plasma_frequency_eV": 1.33, "rms_fermi_velocity_1e5_m_per_s": 1.14, "resistivity_times_mean_free_path_1e-16_ohm_m2": 34.6, "lowest_plasma_frequency_eV": 1.29, "highest_plasma_frequency_eV": 1.4, "resistivity_times_mean_free_path_along_best_axis_1e-16_ohm_m2": 33.5, "resistivity_times_mean_free_path_along_worst_axis_1e-16_ohm_m2": 35.2, "spin_polarisation_of_current_percent": -98}, "ground_state": {"method": "r²SCAN", "program": "dft", "energy_above_hull_meV_per_atom": 59, "magnetic_order": "ferromagnetic"}, "notes_on_the_results": {"notes": ["The plasma frequency is 1.29 eV in the ab plane and 1.40 along c, with a root mean square of 1.33.", "The resistivity times λ is 35.2 × 10⁻¹⁶ Ω m² in the ab plane and 33.5 along c, with a harmonic mean of 34.6.", "The mean plasma frequency is 0.12 eV for the majority spin and 1.32 eV for the minority spin, which add in squares. In these sums the two spins have 0.01 and 0.46 states per eV and atom, with root-mean-square velocities of 0.77 and 1.14 × 10⁵ m/s. With one relaxation time, the current's spin polarisation is 98%, in favour of the minority spin.", "The remaining notes are on the crystal's structure and ground state.", "The ground state's Fermi level lies about 0.3 eV below a gap of about 6.0 eV, with 1 hole between them for every 15 atoms. The crystal's carriers and moments are those of holes in its anions' p bands. A functional without exact exchange spreads such holes too far, and so can a hybrid on the same symmetric structure. A real crystal would probably trap them, on single anions or in bonds between two, and not be a magnetic metal."]}, "run_times": {"this_property": ["r²SCAN single point with band energies, 3 runs (15 atoms, 9×9×9 k-mesh, spin-polarised): from 16 s (bands at 112 k-points) to 32 s (bands at 294 k-points) on 16 vCPUs (Intel Xeon), summing to 74 s.", "BoltzTraP2, band interpolation and Boltzmann transport, 2 runs (15 atoms, 11 bands): 5 s (112 irreducible k-points) and 6 s (294 irreducible k-points) on 4 vCPUs (AMD EPYC).", "Together these used 20 vCPU-minutes."]}}